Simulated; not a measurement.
{"formula": "CuMg2GaSe4", "space_group": "I-42m", "property": "Seebeck coefficient against doping and temperature", "of": {"carriers": "electrons"}, "method": {"name": "Boltzmann equation at a constant relaxation time, on HSE06's bands with spin–orbit coupling, as our own script fitted them to its levels and r²SCAN's", "program": "The DFT code and BoltzTraP2 26.3.1", "known_error": "In our only tests with gaps over 1 eV in r²SCAN, on three oxides and TiCoSb, whose gaps reach 2.2 eV, it fell short of all 14 measured coefficients, typically by a third."}, "notes": ["BoltzTraP2 interpolated the bands from 92 k-points that symmetry leaves distinct, and misses further points near the edges by about 3 meV.", "Each mass is that of one parabolic band with as many electrons and the same conductivity or Seebeck coefficient.", "The values without an axis are for grains of all orientations side by side.", "While one sign of carrier conducts, the coefficient depends on how the relaxation time changes with energy, and not on its length. The second set of values has scattering in proportion to the density of states, which in doped crystals missed measurements by more, nearly always falling short, and sometimes had the wrong sign.", "Doping only moves the Fermi level in the static crystal's bands, which is crude at 10²¹ per cm³. Phonon drag and polarons are left out, and whether the crystal can be so doped or so heated isn't calculated.", "The remaining notes are on the crystal's structure and ground state.", "r²SCAN puts Cu's and Ag's filled d levels too high, so such a compound's gap is typically 0.6 to 1.1 eV too narrow, and can close."], "caution": "Some of these results are doubtful; see the notes after them.", "values": {"net_doping_per_cm3": [1e+18, 1e+19, 1e+20, 1e+21], "seebeck_coefficient_microvolt_per_K": {"300 K": [-271, -105, -28, null], "600 K": [-362, -177, -60, null], "900 K": [-420, -231, -96, null]}, "seebeck_coefficient_with_scattering_by_density_of_states_microvolt_per_K": {"300 K": [-221, -68, -7, null], "600 K": [-307, -127, -12, null], "900 K": [-358, -169, -23, null]}, "seebeck_coefficient_by_axis_microvolt_per_K": {"a": {"300 K": [-271, -105, -28, null], "600 K": [-362, -177, -61, null], "900 K": [-421, -231, -99, null]}, "c": {"300 K": [-271, -105, -28, null], "600 K": [-362, -177, -58, null], "900 K": [-419, -229, -90, null]}}, "conductivity_over_relaxation_time_1e18_per_ohm_m_s": {"300 K": [0.15, 1.5, 11, null], "600 K": [0.14, 1.4, 11, null], "900 K": [0.13, 1.3, 10, null]}, "conductivity_over_relaxation_time_by_axis_1e18_per_ohm_m_s": {"a": {"300 K": [0.16, 1.5, 11, null], "600 K": [0.15, 1.4, 11, null], "900 K": [0.14, 1.3, 10, null]}, "c": {"300 K": [0.15, 1.4, 10, null], "600 K": [0.14, 1.3, 10, null], "900 K": [0.13, 1.2, 9.5, null]}}, "fermi_level_above_the_conduction_band_bottom_eV": {"300 K": [-0.01, 0.09, 0.37, null], "600 K": [-0.09, 0.06, 0.36, null], "900 K": [-0.18, 0.02, 0.33, null]}, "conductivity_mass_in_electron_masses": {"300 K": [0.18, 0.19, 0.26, null], "600 K": [0.2, 0.2, 0.26, null], "900 K": [0.21, 0.22, 0.28, null]}, "seebeck_mass_in_electron_masses": {"300 K": [0.17, 0.18, 0.2, null], "600 K": [0.18, 0.18, 0.22, null], "900 K": [0.19, 0.19, 0.25, null]}, "highest_power_factor_over_relaxation_time_1e10_W_per_m_K2_s": {"300 K": 1.7, "600 K": 5.5, "900 K": 13}, "doping_at_that_power_factor_per_cm3": {"300 K": 6e+18, "600 K": 2e+20, "900 K": 2e+20}, "seebeck_coefficient_at_that_power_factor_microvolt_per_K": {"300 K": -138, "600 K": -56, "900 K": -84}, "with_a_coefficient_of_at_least_100_microvolt_per_K": {"highest_power_factor_over_relaxation_time_1e10_W_per_m_K2_s": {"600 K": 4.5, "900 K": 9.1}, "doping_at_that_power_factor_per_cm3": {"600 K": 2e+19, "900 K": 9e+19}, "seebeck_coefficient_at_that_power_factor_microvolt_per_K": {"600 K": -136, "900 K": -101}}, "gap_of_these_bands_eV": 2.17}, "structure": {"cell": {"a": 5.779, "c": 11.509}, "sites": [["Cu", "2a", 0, 0, 0], ["Mg", "4d", 0, 0.5, 0.25], ["Ga", "2b", 0, 0, 0.5], ["Se", "8i", 0.2481, 0.2481, 0.3837]], "relaxed_in": "r²SCAN", "starting_structure": "a calculated one, made by putting other elements into a structure from the Materials Project or the Crystallography Open Database and relaxing it with the learned potential PET-OMat"}, "ground_state": {"method": "r²SCAN", "program": "dft", "energy_above_hull_meV_per_atom": 30, "magnetic_order": "none"}, "notes_on_the_results": {"notes": ["The bands are r²SCAN's, corrected by a fit to HSE06's own levels at 41 k-points. Near the edges the fit misses a point that is left out of it by about 8 meV, on average.", "The bands have a gap of 2.17 eV, against a gap of 1.41 eV in r²SCAN with spin–orbit coupling.", "Within 0.3 eV of their bottom, the conduction bands have minima at Γ (one valley).", "A null Seebeck coefficient at one doping is where the Fermi level would lie over 0.5 eV beyond the gap, which wasn't calculated.", "The highest power factor is sought among the dopings of 10¹⁷ to 10²¹ per cm³ that give the coefficient the carriers' own sign, and leave the Fermi level within 0.5 eV of the gap. At 600 and 900 K it is still rising at one of those limits. At 600 and 900 K its coefficient is under 100 μV/K in size, so the carriers' own conduction of heat would leave a poor thermoelectric."]}, "run_times": {"this_property": ["r²SCAN+SOC single point with band energies, 3 runs (8 atoms, 75 k-points): from 9 s (bands at 19 k-points) to 21 s (bands at 27 k-points) on 16 vCPUs (AMD EPYC), summing to 49 s.", "r²SCAN+SOC single point with band energies, 4 runs (8 atoms, 75 k-points): from 13 s (bands at 3 k-points) to 40 s (bands at 4 k-points) on 4 vCPUs (Intel Xeon), summing to 1.9 min.", "Gaussian-process model of a hybrid's correction to the bands, 3 runs: 2 s each on 4 vCPUs (AMD EPYC), summing to 6 s.", "HSE06+SOC single point with band energies, 2 runs (8 atoms, 16 k-points, light settings): 2.8 min (bands at 16 k-points) and 3.8 min (bands at 20 k-points) on 16 vCPUs (AMD EPYC).", "BoltzTraP2, band interpolation and Boltzmann transport (8 atoms, 12 bands, 92 irreducible k-points): 17 s on 4 vCPUs (AMD EPYC).", "BoltzTraP2, band interpolation and search for valleys (8 atoms, 12 bands, 92 irreducible k-points): 16 s on 4 vCPUs (AMD EPYC).", "Together these used 2.1 vCPU-hours."]}}